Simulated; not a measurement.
{"series": "An insertion into one of a surface atom's bonds (the etchant: CF₂; the atom's end groups: F; the atom's bonds to the solid: 3; the kind of bond: one to the solid)", "what_changes": "the surface and its site, and where an atom has unlike bonds the one that breaks", "about": "These values are gathered from the members' own records, and the series may have further members that aren't given here. A pair of members is compared in the methods that have both. The methods disagree on it if two put it in opposite orders, each by more than any stated margin, and it's otherwise too close to tell if one is within that margin. Signs are counted likewise. A percentage is null where the mean size is within the margin. Agreement between methods doesn't show that they're right.", "quantities": [{"quantity": "the barrier from the lowest earlier minimum on the surface to the saddle, in eV", "methods_and_checks": ["Plane-wave PAW DFT on slabs in VASP 6.6.1, with no zero-point terms. A learned potential proposed the structures, r²SCAN+rVV10 converged them, and any other method is a single point on those. Where 17 saddles from the same search were set against experiments, mostly for small molecules on silicon and metals, r²SCAN+rVV10's energy from the gas was off by 0.38 eV on average (70% of their mean size), and too low in 16. Against seven measured activation energies of eliminations from silanes, halodisilanes and germanes in the gas, r²SCAN+rVV10 with zero-point terms was off by 0.18 eV on average (8%), and missed our mark on the changes between like reactions (0.28 eV off, or about 100% of their mean size). On those molecules ωB97M-V (7%) and CCSD(T) (5%) met our marks. These checks, and any counts of repeated searches, are from calculations in our DFT code, another code. The quickest 26 of 28 steps that were searched afresh in both codes had the same sort of outcome, though in one a search found only a part of the path. Their r²SCAN+rVV10 barriers and other energies differed by a mean 0.018 eV (under 2%), and by at most 0.05 eV but for two reaction energies (0.13 and 0.28 eV), whose searches probably found different products. The other 2 weren't compared. RPBE has no dispersion term, so can put a state that dispersion binds, as it does a large adsorbed molecule, far too high. The methods' agreement is therefore also counted without it. A value “on a cluster” is a hybrid's on the slab, corrected to the named method on a cluster that is cut from it, and so isn't independent of that hybrid's."], "members": [{"member": "Si(100)-(2×1), with one F on each dimer atom; site 1; (*Si)₂(*SiF)SiF; bond to *Si (a back bond)", "note": "Its own record lists a doubt.", "r²SCAN+rVV10": 0.25, "HSE06-D3(BJ)": 0.44, "rev-vdW-DF2": 0.22, "RPBE": 0.57}, {"member": "Si(100)-(2×1), with one F on each dimer atom; site 1; (*Si)₂(*SiF)SiF; bond to *SiF (a dimer bond)", "note": "Its own record lists a doubt.", "r²SCAN+rVV10": 0.21, "HSE06-D3(BJ)": 0.27, "rev-vdW-DF2": 0.19, "RPBE": 0.3, "ωB97M-V on a cluster": 0.34}, {"member": "amorphous SiO₂ with 4.1 F per nm²; site 1; (*O)₃SiF; bond to *O (a back bond)", "note": "Its own record lists a doubt.", "r²SCAN+rVV10": 0.61, "CCSD(T) on a cluster": 0.99, "HSE06-D3(BJ)": 0.68, "rev-vdW-DF2": 0.55, "RPBE": 0.44, "ωB97M-V on a cluster": 0.88}, {"member": "amorphous SiO₂ with 4.1 OH per nm²; site 1; (*O)₃SiF; bond to *O (a back bond)", "note": "Its own record lists a doubt. It counts from an adsorbed form off the path, in which the gas lies 5.6 Å from the nearest of the surface's reacting atoms, and 0.44 eV of it in r²SCAN+rVV10 is only the rise from there to the path's start. It counts from a form of the surface 0.25 eV below the prepared one.", "r²SCAN+rVV10": 0.81, "CCSD(T) on a cluster": 1.24, "HSE06-D3(BJ)": 0.92, "rev-vdW-DF2": 0.81, "RPBE": 1.05, "ωB97M-V on a cluster": 1.11}, {"member": "α-cristobalite SiO₂(101) with 4.9 F per nm²; site 1; (*O)₃SiF; bond to *O (a back bond)", "r²SCAN+rVV10": 0.52, "CCSD(T) on a cluster": 0.9, "HSE06-D3(BJ)": 0.59, "rev-vdW-DF2": 0.48, "RPBE": 0.76, "ωB97M-V on a cluster": 0.79}, {"member": "α-cristobalite SiO₂(101) with 4.9 single silanols per nm²; site 1; (*O)₃SiF; bond to *O (a back bond)", "r²SCAN+rVV10": 0.71, "CCSD(T) on a cluster": 1.13, "HSE06-D3(BJ)": 0.82, "rev-vdW-DF2": 0.7, "RPBE": 0.99, "ωB97M-V on a cluster": 1.02}], "agreement": {"margin": 0.03, "all methods but RPBE and ωB97M-V on a cluster and CCSD(T) on a cluster": {"on_each_member's_sign": {"agree": 6, "disagree": 0}, "on_each_pair's_order": {"agree": 14, "disagree": 0, "too_close_to_tell": 1}}, "all methods": {"on_each_member's_sign": {"agree": 6, "disagree": 0}, "on_each_pair's_order": {"agree": 12, "disagree": 2, "too_close_to_tell": 1}}, "HSE06-D3(BJ) against r²SCAN+rVV10": {"on_each_member's_sign": {"agree": 6, "disagree": 0}, "on_each_pair's_order": {"agree": 15, "disagree": 0}, "mean_difference": 0.102, "mean_absolute_difference_as_percent_of_the_mean_size": 19.6, "mean_absolute_difference_in_changes_between_members_as_percent_of_their_mean_size": 18.1}, "rev-vdW-DF2 against r²SCAN+rVV10": {"on_each_member's_sign": {"agree": 6, "disagree": 0}, "on_each_pair's_order": {"agree": 14, "disagree": 0, "too_close_to_tell": 1}, "mean_difference": -0.0267, "mean_absolute_difference_as_percent_of_the_mean_size": 5.1, "mean_absolute_difference_in_changes_between_members_as_percent_of_their_mean_size": 8.9}, "RPBE against r²SCAN+rVV10": {"on_each_member's_sign": {"agree": 6, "disagree": 0}, "on_each_pair's_order": {"agree": 13, "disagree": 2}, "mean_difference": 0.167, "mean_absolute_difference_as_percent_of_the_mean_size": 43.1, "mean_absolute_difference_in_changes_between_members_as_percent_of_their_mean_size": 67.6}, "ωB97M-V on a cluster against r²SCAN+rVV10": {"on_each_member's_sign": {"agree": 5, "disagree": 0}, "on_each_pair's_order": {"agree": 10, "disagree": 0}, "mean_difference": 0.256, "mean_absolute_difference_as_percent_of_the_mean_size": 44.8, "mean_absolute_difference_in_changes_between_members_as_percent_of_their_mean_size": 28.1}, "CCSD(T) on a cluster against r²SCAN+rVV10": {"on_each_member's_sign": {"agree": 4, "disagree": 0}, "on_each_pair's_order": {"agree": 6, "disagree": 0}, "mean_difference": 0.402, "mean_absolute_difference_as_percent_of_the_mean_size": 60.8, "mean_absolute_difference_in_changes_between_members_as_percent_of_their_mean_size": 19.6}}}, {"quantity": "the largest rise on the whole way from the reactants to the products, any desorption included, in eV", "methods_and_checks": ["Plane-wave PAW DFT on slabs in VASP 6.6.1, with no zero-point terms. A learned potential proposed the structures, r²SCAN+rVV10 converged them, and any other method is a single point on those. Where 17 saddles from the same search were set against experiments, mostly for small molecules on silicon and metals, r²SCAN+rVV10's energy from the gas was off by 0.38 eV on average (70% of their mean size), and too low in 16. Against seven measured activation energies of eliminations from silanes, halodisilanes and germanes in the gas, r²SCAN+rVV10 with zero-point terms was off by 0.18 eV on average (8%), and missed our mark on the changes between like reactions (0.28 eV off, or about 100% of their mean size). On those molecules ωB97M-V (7%) and CCSD(T) (5%) met our marks. These checks, and any counts of repeated searches, are from calculations in our DFT code, another code. The quickest 26 of 28 steps that were searched afresh in both codes had the same sort of outcome, though in one a search found only a part of the path. Their r²SCAN+rVV10 barriers and other energies differed by a mean 0.018 eV (under 2%), and by at most 0.05 eV but for two reaction energies (0.13 and 0.28 eV), whose searches probably found different products. The other 2 weren't compared. RPBE has no dispersion term, so can put a state that dispersion binds, as it does a large adsorbed molecule, far too high. The methods' agreement is therefore also counted without it. A value “on a cluster” is a hybrid's on the slab, corrected to the named method on a cluster that is cut from it, and so isn't independent of that hybrid's."], "members": [{"member": "Si(100)-(2×1), with one F on each dimer atom; site 1; (*Si)₂(*SiF)SiF; bond to *Si (a back bond)", "note": "Its own record lists a doubt.", "r²SCAN+rVV10": 0.25, "HSE06-D3(BJ)": 0.44, "rev-vdW-DF2": 0.22, "RPBE": 0.7}, {"member": "Si(100)-(2×1), with one F on each dimer atom; site 1; (*Si)₂(*SiF)SiF; bond to *SiF (a dimer bond)", "note": "Its own record lists a doubt.", "r²SCAN+rVV10": 0.21, "HSE06-D3(BJ)": 0.27, "rev-vdW-DF2": 0.19, "RPBE": 0.44, "ωB97M-V on a cluster": 0.34}, {"member": "amorphous SiO₂ with 4.1 F per nm²; site 1; (*O)₃SiF; bond to *O (a back bond)", "note": "Its own record lists a doubt.", "r²SCAN+rVV10": 0.61, "CCSD(T) on a cluster": 0.99, "HSE06-D3(BJ)": 0.68, "rev-vdW-DF2": 0.55, "RPBE": 0.72, "ωB97M-V on a cluster": 0.88}, {"member": "amorphous SiO₂ with 4.1 OH per nm²; site 1; (*O)₃SiF; bond to *O (a back bond)", "note": "Its own record lists a doubt. It counts from an adsorbed form off the path, in which the gas lies 5.6 Å from the nearest of the surface's reacting atoms, and 0.44 eV of it in r²SCAN+rVV10 is only the rise from there to the path's start. It counts from a form of the surface 0.25 eV below the prepared one.", "r²SCAN+rVV10": 0.81, "CCSD(T) on a cluster": 1.24, "HSE06-D3(BJ)": 0.92, "rev-vdW-DF2": 0.81, "RPBE": 1.05, "ωB97M-V on a cluster": 1.11}, {"member": "α-cristobalite SiO₂(101) with 4.9 F per nm²; site 1; (*O)₃SiF; bond to *O (a back bond)", "r²SCAN+rVV10": 0.52, "CCSD(T) on a cluster": 0.9, "HSE06-D3(BJ)": 0.59, "rev-vdW-DF2": 0.48, "RPBE": 0.83, "ωB97M-V on a cluster": 0.79}, {"member": "α-cristobalite SiO₂(101) with 4.9 single silanols per nm²; site 1; (*O)₃SiF; bond to *O (a back bond)", "r²SCAN+rVV10": 0.71, "CCSD(T) on a cluster": 1.13, "HSE06-D3(BJ)": 0.82, "rev-vdW-DF2": 0.7, "RPBE": 0.99, "ωB97M-V on a cluster": 1.02}], "agreement": {"margin": 0.03, "all methods but RPBE and ωB97M-V on a cluster and CCSD(T) on a cluster": {"on_each_member's_sign": {"agree": 6, "disagree": 0}, "on_each_pair's_order": {"agree": 14, "disagree": 0, "too_close_to_tell": 1}}, "all methods": {"on_each_member's_sign": {"agree": 6, "disagree": 0}, "on_each_pair's_order": {"agree": 12, "disagree": 1, "too_close_to_tell": 2}}, "HSE06-D3(BJ) against r²SCAN+rVV10": {"on_each_member's_sign": {"agree": 6, "disagree": 0}, "on_each_pair's_order": {"agree": 15, "disagree": 0}, "mean_difference": 0.102, "mean_absolute_difference_as_percent_of_the_mean_size": 19.6, "mean_absolute_difference_in_changes_between_members_as_percent_of_their_mean_size": 18.1}, "rev-vdW-DF2 against r²SCAN+rVV10": {"on_each_member's_sign": {"agree": 6, "disagree": 0}, "on_each_pair's_order": {"agree": 14, "disagree": 0, "too_close_to_tell": 1}, "mean_difference": -0.0267, "mean_absolute_difference_as_percent_of_the_mean_size": 5.1, "mean_absolute_difference_in_changes_between_members_as_percent_of_their_mean_size": 8.9}, "RPBE against r²SCAN+rVV10": {"on_each_member's_sign": {"agree": 6, "disagree": 0}, "on_each_pair's_order": {"agree": 13, "disagree": 1, "too_close_to_tell": 1}, "mean_difference": 0.27, "mean_absolute_difference_as_percent_of_the_mean_size": 52.1, "mean_absolute_difference_in_changes_between_members_as_percent_of_their_mean_size": 44.3}, "ωB97M-V on a cluster against r²SCAN+rVV10": {"on_each_member's_sign": {"agree": 5, "disagree": 0}, "on_each_pair's_order": {"agree": 10, "disagree": 0}, "mean_difference": 0.256, "mean_absolute_difference_as_percent_of_the_mean_size": 44.8, "mean_absolute_difference_in_changes_between_members_as_percent_of_their_mean_size": 28.1}, "CCSD(T) on a cluster against r²SCAN+rVV10": {"on_each_member's_sign": {"agree": 4, "disagree": 0}, "on_each_pair's_order": {"agree": 6, "disagree": 0}, "mean_difference": 0.402, "mean_absolute_difference_as_percent_of_the_mean_size": 60.8, "mean_absolute_difference_in_changes_between_members_as_percent_of_their_mean_size": 19.6}}}, {"quantity": "the saddle's energy from the gas, in eV", "methods_and_checks": ["Plane-wave PAW DFT on slabs in VASP 6.6.1, with no zero-point terms. A learned potential proposed the structures, r²SCAN+rVV10 converged them, and any other method is a single point on those. Where 17 saddles from the same search were set against experiments, mostly for small molecules on silicon and metals, r²SCAN+rVV10's energy from the gas was off by 0.38 eV on average (70% of their mean size), and too low in 16. Against seven measured activation energies of eliminations from silanes, halodisilanes and germanes in the gas, r²SCAN+rVV10 with zero-point terms was off by 0.18 eV on average (8%), and missed our mark on the changes between like reactions (0.28 eV off, or about 100% of their mean size). On those molecules ωB97M-V (7%) and CCSD(T) (5%) met our marks. These checks, and any counts of repeated searches, are from calculations in our DFT code, another code. The quickest 26 of 28 steps that were searched afresh in both codes had the same sort of outcome, though in one a search found only a part of the path. Their r²SCAN+rVV10 barriers and other energies differed by a mean 0.018 eV (under 2%), and by at most 0.05 eV but for two reaction energies (0.13 and 0.28 eV), whose searches probably found different products. The other 2 weren't compared. RPBE has no dispersion term, so can put a state that dispersion binds, as it does a large adsorbed molecule, far too high. The methods' agreement is therefore also counted without it. A value “on a cluster” is a hybrid's on the slab, corrected to the named method on a cluster that is cut from it, and so isn't independent of that hybrid's."], "members": [{"member": "Si(100)-(2×1), with one F on each dimer atom; site 1; (*Si)₂(*SiF)SiF; bond to *Si (a back bond)", "note": "Its own record lists a doubt.", "r²SCAN+rVV10": -0.13, "HSE06-D3(BJ)": 0.15, "rev-vdW-DF2": -0.07, "RPBE": 0.7, "ωB97M-V on a cluster": 0.41}, {"member": "Si(100)-(2×1), with one F on each dimer atom; site 1; (*Si)₂(*SiF)SiF; bond to *SiF (a dimer bond)", "note": "Its own record lists a doubt.", "r²SCAN+rVV10": -0.16, "HSE06-D3(BJ)": 0.0, "rev-vdW-DF2": -0.08, "RPBE": 0.44, "ωB97M-V on a cluster": 0.05}, {"member": "amorphous SiO₂ with 4.1 F per nm²; site 1; (*O)₃SiF; bond to *O (a back bond)", "note": "Its own record lists a doubt.", "r²SCAN+rVV10": 0.26, "CCSD(T) on a cluster": 0.73, "HSE06-D3(BJ)": 0.43, "rev-vdW-DF2": 0.26, "RPBE": 0.72, "ωB97M-V on a cluster": 0.61}, {"member": "amorphous SiO₂ with 4.1 OH per nm²; site 1; (*O)₃SiF; bond to *O (a back bond)", "note": "Its own record lists a doubt. It counts from a form of the surface 0.25 eV below the prepared one.", "r²SCAN+rVV10": 0.32, "CCSD(T) on a cluster": 0.78, "HSE06-D3(BJ)": 0.46, "rev-vdW-DF2": 0.36, "RPBE": 0.91, "ωB97M-V on a cluster": 0.66}, {"member": "α-cristobalite SiO₂(101) with 4.9 F per nm²; site 1; (*O)₃SiF; bond to *O (a back bond)", "r²SCAN+rVV10": 0.27, "CCSD(T) on a cluster": 0.72, "HSE06-D3(BJ)": 0.4, "rev-vdW-DF2": 0.29, "RPBE": 0.83, "ωB97M-V on a cluster": 0.6}, {"member": "α-cristobalite SiO₂(101) with 4.9 single silanols per nm²; site 1; (*O)₃SiF; bond to *O (a back bond)", "r²SCAN+rVV10": 0.29, "CCSD(T) on a cluster": 0.73, "HSE06-D3(BJ)": 0.42, "rev-vdW-DF2": 0.3, "RPBE": 0.87, "ωB97M-V on a cluster": 0.61}], "agreement": {"margin": 0.03, "all methods but RPBE and ωB97M-V on a cluster and CCSD(T) on a cluster": {"on_each_member's_sign": {"agree": 4, "disagree": 1, "too_close_to_tell": 1}, "on_each_pair's_order": {"agree": 9, "disagree": 0, "too_close_to_tell": 6}}, "all methods": {"on_each_member's_sign": {"agree": 4, "disagree": 2}, "on_each_pair's_order": {"agree": 8, "disagree": 0, "too_close_to_tell": 7}}, "HSE06-D3(BJ) against r²SCAN+rVV10": {"on_each_member's_sign": {"agree": 4, "disagree": 1, "too_close_to_tell": 1}, "on_each_pair's_order": {"agree": 9, "disagree": 0, "too_close_to_tell": 6}, "mean_difference": 0.168, "mean_absolute_difference_as_percent_of_the_mean_size": 70.6, "mean_absolute_difference_in_changes_between_members_as_percent_of_their_mean_size": 24.3}, "rev-vdW-DF2 against r²SCAN+rVV10": {"on_each_member's_sign": {"agree": 6, "disagree": 0}, "on_each_pair's_order": {"agree": 10, "disagree": 0, "too_close_to_tell": 5}, "mean_difference": 0.035, "mean_absolute_difference_as_percent_of_the_mean_size": 14.7, "mean_absolute_difference_in_changes_between_members_as_percent_of_their_mean_size": 15.5}, "RPBE against r²SCAN+rVV10": {"on_each_member's_sign": {"agree": 4, "disagree": 2}, "on_each_pair's_order": {"agree": 9, "disagree": 0, "too_close_to_tell": 6}, "mean_difference": 0.603, "mean_absolute_difference_as_percent_of_the_mean_size": 253.1, "mean_absolute_difference_in_changes_between_members_as_percent_of_their_mean_size": 54.0}, "ωB97M-V on a cluster against r²SCAN+rVV10": {"on_each_member's_sign": {"agree": 4, "disagree": 2}, "on_each_pair's_order": {"agree": 10, "disagree": 0, "too_close_to_tell": 5}, "mean_difference": 0.348, "mean_absolute_difference_as_percent_of_the_mean_size": 146.2, "mean_absolute_difference_in_changes_between_members_as_percent_of_their_mean_size": 47.7}, "CCSD(T) on a cluster against r²SCAN+rVV10": {"on_each_member's_sign": {"agree": 4, "disagree": 0}, "on_each_pair's_order": {"agree": 2, "disagree": 0, "too_close_to_tell": 4}, "mean_difference": 0.455, "mean_absolute_difference_as_percent_of_the_mean_size": 159.6, "mean_absolute_difference_in_changes_between_members_as_percent_of_their_mean_size": 50.0}}}, {"quantity": "the adsorption energy, in eV", "methods_and_checks": ["Plane-wave PAW DFT on slabs in VASP 6.6.1, with no zero-point terms. A learned potential proposed the structures, r²SCAN+rVV10 converged them, and any other method is a single point on those. Where 17 saddles from the same search were set against experiments, mostly for small molecules on silicon and metals, r²SCAN+rVV10's energy from the gas was off by 0.38 eV on average (70% of their mean size), and too low in 16. Against seven measured activation energies of eliminations from silanes, halodisilanes and germanes in the gas, r²SCAN+rVV10 with zero-point terms was off by 0.18 eV on average (8%), and missed our mark on the changes between like reactions (0.28 eV off, or about 100% of their mean size). On those molecules ωB97M-V (7%) and CCSD(T) (5%) met our marks. These checks, and any counts of repeated searches, are from calculations in our DFT code, another code. The quickest 26 of 28 steps that were searched afresh in both codes had the same sort of outcome, though in one a search found only a part of the path. Their r²SCAN+rVV10 barriers and other energies differed by a mean 0.018 eV (under 2%), and by at most 0.05 eV but for two reaction energies (0.13 and 0.28 eV), whose searches probably found different products. The other 2 weren't compared. RPBE has no dispersion term, so can put a state that dispersion binds, as it does a large adsorbed molecule, far too high. The methods' agreement is therefore also counted without it. A value “on a cluster” is a hybrid's on the slab, corrected to the named method on a cluster that is cut from it, and so isn't independent of that hybrid's."], "members": [{"member": "Si(100)-(2×1), with one F on each dimer atom; site 1; (*Si)₂(*SiF)SiF; bond to *Si (a back bond)", "note": "Its own record lists a doubt.", "r²SCAN+rVV10": -0.38, "HSE06-D3(BJ)": -0.28, "rev-vdW-DF2": -0.29, "RPBE": 0.13}, {"member": "Si(100)-(2×1), with one F on each dimer atom; site 1; (*Si)₂(*SiF)SiF; bond to *SiF (a dimer bond)", "note": "Its own record lists a doubt.", "r²SCAN+rVV10": -0.37, "HSE06-D3(BJ)": -0.27, "rev-vdW-DF2": -0.28, "RPBE": 0.13, "ωB97M-V on a cluster": -0.3}, {"member": "amorphous SiO₂ with 4.1 F per nm²; site 1; (*O)₃SiF; bond to *O (a back bond)", "note": "Its own record lists a doubt.", "r²SCAN+rVV10": -0.35, "CCSD(T) on a cluster": -0.26, "HSE06-D3(BJ)": -0.26, "rev-vdW-DF2": -0.28, "RPBE": 0.28, "ωB97M-V on a cluster": -0.27}, {"member": "amorphous SiO₂ with 4.1 OH per nm²; site 1; (*O)₃SiF; bond to *O (a back bond)", "note": "Its own record lists a doubt. It counts from a form of the surface 0.25 eV below the prepared one.", "r²SCAN+rVV10": -0.5, "CCSD(T) on a cluster": -0.46, "HSE06-D3(BJ)": -0.46, "rev-vdW-DF2": -0.46, "RPBE": -0.15, "ωB97M-V on a cluster": -0.46}, {"member": "α-cristobalite SiO₂(101) with 4.9 F per nm²; site 1; (*O)₃SiF; bond to *O (a back bond)", "r²SCAN+rVV10": -0.25, "CCSD(T) on a cluster": -0.18, "HSE06-D3(BJ)": -0.19, "rev-vdW-DF2": -0.2, "RPBE": 0.07, "ωB97M-V on a cluster": -0.19}, {"member": "α-cristobalite SiO₂(101) with 4.9 single silanols per nm²; site 1; (*O)₃SiF; bond to *O (a back bond)", "r²SCAN+rVV10": -0.43, "CCSD(T) on a cluster": -0.4, "HSE06-D3(BJ)": -0.4, "rev-vdW-DF2": -0.4, "RPBE": -0.12, "ωB97M-V on a cluster": -0.4}], "agreement": {"margin": 0.03, "all methods but RPBE and ωB97M-V on a cluster and CCSD(T) on a cluster": {"on_each_member's_sign": {"agree": 6, "disagree": 0}, "on_each_pair's_order": {"agree": 12, "disagree": 0, "too_close_to_tell": 3}}, "all methods": {"on_each_member's_sign": {"agree": 2, "disagree": 4}, "on_each_pair's_order": {"agree": 8, "disagree": 3, "too_close_to_tell": 4}}, "HSE06-D3(BJ) against r²SCAN+rVV10": {"on_each_member's_sign": {"agree": 6, "disagree": 0}, "on_each_pair's_order": {"agree": 12, "disagree": 0, "too_close_to_tell": 3}, "mean_difference": 0.07, "mean_absolute_difference_as_percent_of_the_mean_size": 18.4, "mean_absolute_difference_in_changes_between_members_as_percent_of_their_mean_size": 37.3}, "rev-vdW-DF2 against r²SCAN+rVV10": {"on_each_member's_sign": {"agree": 6, "disagree": 0}, "on_each_pair's_order": {"agree": 12, "disagree": 0, "too_close_to_tell": 3}, "mean_difference": 0.0617, "mean_absolute_difference_as_percent_of_the_mean_size": 16.2, "mean_absolute_difference_in_changes_between_members_as_percent_of_their_mean_size": 31.3}, "RPBE against r²SCAN+rVV10": {"on_each_member's_sign": {"agree": 2, "disagree": 4}, "on_each_pair's_order": {"agree": 8, "disagree": 3, "too_close_to_tell": 4}, "mean_difference": 0.437, "mean_absolute_difference_as_percent_of_the_mean_size": 114.9, "mean_absolute_difference_in_changes_between_members_as_percent_of_their_mean_size": 154.7}, "ωB97M-V on a cluster against r²SCAN+rVV10": {"on_each_member's_sign": {"agree": 5, "disagree": 0}, "on_each_pair's_order": {"agree": 9, "disagree": 0, "too_close_to_tell": 1}, "mean_difference": 0.056, "mean_absolute_difference_as_percent_of_the_mean_size": 14.7, "mean_absolute_difference_in_changes_between_members_as_percent_of_their_mean_size": 22.4}, "CCSD(T) on a cluster against r²SCAN+rVV10": {"on_each_member's_sign": {"agree": 4, "disagree": 0}, "on_each_pair's_order": {"agree": 6, "disagree": 0}, "mean_difference": 0.0575, "mean_absolute_difference_as_percent_of_the_mean_size": 15.0, "mean_absolute_difference_in_changes_between_members_as_percent_of_their_mean_size": 25.3}}}, {"quantity": "the reaction energy, in eV", "methods_and_checks": ["Plane-wave PAW DFT on slabs in VASP 6.6.1, with no zero-point terms. A learned potential proposed the structures, r²SCAN+rVV10 converged them, and any other method is a single point on those. Where 17 saddles from the same search were set against experiments, mostly for small molecules on silicon and metals, r²SCAN+rVV10's energy from the gas was off by 0.38 eV on average (70% of their mean size), and too low in 16. Against seven measured activation energies of eliminations from silanes, halodisilanes and germanes in the gas, r²SCAN+rVV10 with zero-point terms was off by 0.18 eV on average (8%), and missed our mark on the changes between like reactions (0.28 eV off, or about 100% of their mean size). On those molecules ωB97M-V (7%) and CCSD(T) (5%) met our marks. These checks, and any counts of repeated searches, are from calculations in our DFT code, another code. The quickest 26 of 28 steps that were searched afresh in both codes had the same sort of outcome, though in one a search found only a part of the path. Their r²SCAN+rVV10 barriers and other energies differed by a mean 0.018 eV (under 2%), and by at most 0.05 eV but for two reaction energies (0.13 and 0.28 eV), whose searches probably found different products. The other 2 weren't compared. RPBE has no dispersion term, so can put a state that dispersion binds, as it does a large adsorbed molecule, far too high. The methods' agreement is therefore also counted without it. A value “on a cluster” is a hybrid's on the slab, corrected to the named method on a cluster that is cut from it, and so isn't independent of that hybrid's."], "members": [{"member": "Si(100)-(2×1), with one F on each dimer atom; site 1; (*Si)₂(*SiF)SiF; bond to *Si (a back bond)", "note": "Its own record lists a doubt.", "r²SCAN+rVV10": -1.83, "HSE06-D3(BJ)": -1.63, "rev-vdW-DF2": -1.65, "RPBE": -0.83, "ωB97M-V on a cluster": -1.6}, {"member": "Si(100)-(2×1), with one F on each dimer atom; site 1; (*Si)₂(*SiF)SiF; bond to *SiF (a dimer bond)", "note": "Its own record lists a doubt.", "r²SCAN+rVV10": -2.69, "HSE06-D3(BJ)": -2.51, "rev-vdW-DF2": -2.5, "RPBE": -1.79, "ωB97M-V on a cluster": -2.46}, {"member": "amorphous SiO₂ with 4.1 F per nm²; site 1; (*O)₃SiF; bond to *O (a back bond)", "note": "Its own record lists a doubt.", "r²SCAN+rVV10": -1.39, "CCSD(T) on a cluster": -1.08, "HSE06-D3(BJ)": -1.41, "rev-vdW-DF2": -1.34, "RPBE": -0.96, "ωB97M-V on a cluster": -1.17}, {"member": "amorphous SiO₂ with 4.1 OH per nm²; site 1; (*O)₃SiF; bond to *O (a back bond)", "note": "Its own record lists a doubt. It counts from a form of the surface 0.25 eV below the prepared one. It's to the lowest product found, which is at another bond or site than the path. The path's own is -0.47 eV in r²SCAN+rVV10.", "r²SCAN+rVV10": -1.63, "HSE06-D3(BJ)": -1.59, "rev-vdW-DF2": -1.54, "RPBE": -1.05}, {"member": "α-cristobalite SiO₂(101) with 4.9 F per nm²; site 1; (*O)₃SiF; bond to *O (a back bond)", "r²SCAN+rVV10": -0.74, "CCSD(T) on a cluster": -0.34, "HSE06-D3(BJ)": -0.69, "rev-vdW-DF2": -0.65, "RPBE": 0.07, "ωB97M-V on a cluster": -0.43}, {"member": "α-cristobalite SiO₂(101) with 4.9 single silanols per nm²; site 1; (*O)₃SiF; bond to *O (a back bond)", "r²SCAN+rVV10": -0.83, "CCSD(T) on a cluster": -0.45, "HSE06-D3(BJ)": -0.79, "rev-vdW-DF2": -0.74, "RPBE": 0.0, "ωB97M-V on a cluster": -0.53}], "agreement": {"margin": 0.03, "all methods but RPBE and ωB97M-V on a cluster and CCSD(T) on a cluster": {"on_each_member's_sign": {"agree": 6, "disagree": 0}, "on_each_pair's_order": {"agree": 15, "disagree": 0}}, "all methods": {"on_each_member's_sign": {"agree": 4, "disagree": 1, "too_close_to_tell": 1}, "on_each_pair's_order": {"agree": 13, "disagree": 2}}, "HSE06-D3(BJ) against r²SCAN+rVV10": {"on_each_member's_sign": {"agree": 6, "disagree": 0}, "on_each_pair's_order": {"agree": 15, "disagree": 0}, "mean_difference": 0.0817, "mean_absolute_difference_as_percent_of_the_mean_size": 5.8, "mean_absolute_difference_in_changes_between_members_as_percent_of_their_mean_size": 11.8}, "rev-vdW-DF2 against r²SCAN+rVV10": {"on_each_member's_sign": {"agree": 6, "disagree": 0}, "on_each_pair's_order": {"agree": 15, "disagree": 0}, "mean_difference": 0.115, "mean_absolute_difference_as_percent_of_the_mean_size": 7.6, "mean_absolute_difference_in_changes_between_members_as_percent_of_their_mean_size": 7.5}, "RPBE against r²SCAN+rVV10": {"on_each_member's_sign": {"agree": 4, "disagree": 1, "too_close_to_tell": 1}, "on_each_pair's_order": {"agree": 13, "disagree": 2}, "mean_difference": 0.758, "mean_absolute_difference_as_percent_of_the_mean_size": 49.9, "mean_absolute_difference_in_changes_between_members_as_percent_of_their_mean_size": 29.5}, "ωB97M-V on a cluster against r²SCAN+rVV10": {"on_each_member's_sign": {"agree": 5, "disagree": 0}, "on_each_pair's_order": {"agree": 10, "disagree": 0}, "mean_difference": 0.258, "mean_absolute_difference_as_percent_of_the_mean_size": 17.2, "mean_absolute_difference_in_changes_between_members_as_percent_of_their_mean_size": 5.1}, "CCSD(T) on a cluster against r²SCAN+rVV10": {"on_each_member's_sign": {"agree": 3, "disagree": 0}, "on_each_pair's_order": {"agree": 3, "disagree": 0}, "mean_difference": 0.363, "mean_absolute_difference_as_percent_of_the_mean_size": 36.8, "mean_absolute_difference_in_changes_between_members_as_percent_of_their_mean_size": 13.8}}}]}